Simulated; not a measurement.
{"formula": "YPtGa5", "space_group": "P4/mmm", "property": "orbital make-up of the electronic states", "method": {"name": "r²SCAN, with Löwdin's projections of the states", "program": "our DFT code", "known_error": "In our tests on 61 crystals, our DFT code and VASP agreed within 0.05 eV on a centre and 1 point on a share nine times in ten, but another choice of orbitals often changes a share by 10 to 60% of itself, and typically moves a centre by 0.1 eV, or by 0.3 for an early metal's d and 0.7 for a metal's p."}, "notes": ["Our DFT code projects the states on free atoms' orbitals, made orthogonal by Löwdin's method, and our own script averages over energy, so counts and shares are approximate.", "A shell's centre is the mean energy of the middle 80% of its filled states, over all its element's atoms, and its marks are the means around their 10% and 90% points. Its count includes its share of the bonds, so a formally empty shell has one too.", "Energies are from the Fermi level, and states are counted down to −12 eV, or −17 for Y 4d, Ga 4s and Ga 4p. A shell may have gaps between its marks, so its centre is a mean and needn't be a level. Weight in a distant band can pull a mark far out, and the centre too.", "Densities of states are of both spins, and are converged to about 5%, except beside narrow peaks and in dips. Those at the Fermi level are averaged over about 0.1 eV, so beside a steep edge they take in its tail.", "The rest of the states lies in shells that aren't named, such as most elements' outer s, or in no orbital, as between the atoms. Most metals' empty p shells aren't projected on, so their neighbours' counts and shares take in part of that weight.", "The d shell of Y is wide enough to take in part of the neighbours' states, so its weight in the filled states and at the Fermi level can be too high.", "These states are calculated without spin–orbit coupling, which would split Pt 5d."], "values": {"filled_shells": {"Y 4d": {"electrons_per_atom": 2.4, "centre_eV": -3.22, "lower_mark_eV": -7.4, "upper_mark_eV": -0.7}, "Pt 5d": {"electrons_per_atom": 8.9, "centre_eV": -4.68, "lower_mark_eV": -6.6, "upper_mark_eV": -2.7}, "Ga 4s": {"electrons_per_atom": 1.1, "centre_eV": -6.73, "lower_mark_eV": -9.9, "upper_mark_eV": -2.2}, "Ga 4p": {"electrons_per_atom": 2.0, "centre_eV": -3.93, "lower_mark_eV": -8.5, "upper_mark_eV": -0.9}}, "states_at_the_fermi_level_per_eV_per_atom": 0.34, "mean_states_per_eV_per_atom_in_ranges_from_the_fermi_level": {"−1.5 to 0 eV": 0.28, "−0.3 to 0 eV": 0.3, "0 to 0.3 eV": 0.38, "0 to 1.5 eV": 0.36}, "shares_at_the_fermi_level_percent": {"Ga 4p": 52, "Ga 4s": 19, "Y 4d": 17, "Pt 5d": 8, "the rest": 4}, "states_at_the_fermi_level_per_eV_per_atom_of_its_element": {"Y 4d": 0.4, "Pt 5d": 0.2, "Ga 4s": 0.089, "Ga 4p": 0.25}}, "structure": {"cell": {"a": 4.348, "c": 6.816}, "sites": [["Y", "1a", 0, 0, 0], ["Pt", "1b", 0, 0, 0.5], ["Ga", "1c", 0.5, 0.5, 0], ["Ga", "4i", 0, 0.5, 0.2976]], "relaxed_in": "r²SCAN", "starting_structure": "a calculated one from the Alexandria database"}, "ground_state": {"method": "r²SCAN", "program": "our DFT code", "energy_above_hull_meV_per_atom": 25, "magnetic_order": "none"}, "notes_on_the_results": {"notes": ["Within 1.5 eV of the Fermi level the density of states, per eV and atom and averaged over about 0.1 eV, is highest (0.46) at +1.40 eV. Within 1.5 eV of the Fermi level it is lowest (0.24) at −0.45 eV."]}, "run_times": {"this_property": ["Our DFT code, r²SCAN single point with density of states (7 atoms, 320 k-points, 2,250-point k-mesh for the density of states): 40 s on 4 vCPUs (AMD EPYC)."]}}